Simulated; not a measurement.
{"formula": "Sr4FeSbO8", "space_group": "Cmmm", "property": "band gap", "method": {"name": "HSE06, without phonons or spin–orbit coupling, but for the values that name the coupling", "program": "dft", "known_error": "In our tests on 44 magnetic insulators of 3d metals, HSE06 missed the measured gap, mostly an edge of absorption, by 0.7 eV on average, and was usually too wide."}, "notes": ["Whether the gap is direct is judged in the zone of the magnetic cell, which is twice as large as the crystal's primitive cell and folds its bands.", "Excitations within a partly filled d shell can absorb light far below this gap.", "That is with the moments along c, and is only an estimate, since a magnet's band edges may be other states in the two methods.", "The remaining notes are on the crystal's structure and ground state.", "r²SCAN+U can choose the wrong magnetic order, or give one to a crystal that really has none."], "values": {"band_gap_eV": 3.63, "gap_type": "indirect", "least_direct_gap_eV": 3.69, "band_gap_with_spin_orbit_eV": 3.62, "sizes_of_the_largest_moments_within_atomic_spheres_μB": {"Fe": 4.03, "O": 0.13}}, "structure": {"cell": {"a": 5.604, "b": 12.591, "c": 5.602}, "sites": [["Sr", "4i", 0, 0.3529, 0], ["Sr", "4j", 0, 0.1445, 0.5], ["Fe", "2a", 0, 0, 0], ["Sb", "2c", 0.5, 0, 0.5], ["O", "4i", 0, 0.161, 0], ["O", "4j", 0, 0.3404, 0.5], ["O", "8o", 0.2523, 0, 0.2543]], "relaxed_in": "r²SCAN+U (U = 2.5 eV on Fe)", "starting_structure": "a guess, made by putting other elements into another crystal's structure, and relaxing or resizing it with learned potentials"}, "ground_state": {"method": "r²SCAN+U", "program": "dft", "energy_above_hull_meV_per_atom": 0, "band_gap_eV": 2.53, "band_gap_with_spin_orbit_eV": 2.52, "magnetic_order": "antiferromagnetic"}, "notes_on_the_results": {"notes": ["The gap with spin–orbit coupling is HSE06's, less the 0.01 eV that the coupling takes from the gap in r²SCAN+U on this structure."]}, "run_times": {"this_property": ["HSE06 single point with band energies (28 atoms, 18 k-points, bands at 4 k-points, spin-polarised): 66 s on 16 vCPUs (AMD EPYC)."]}}